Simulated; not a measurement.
{"formula": "TlAc3O6", "space_group": "Cmc2_1", "property": "electric field gradients and quadrupole couplings", "method": {"name": "r²SCAN", "program": "dft", "known_error": "In our tests on 74 crystals, 83 quadrupole couplings of various elements lay typically 10% from the measured ones, and within 25% four times in five, though small ones can be far off."}, "notes": ["The gradients are for atoms at rest. Vzz is the tensor's principal value of largest size. A coupling is the size of eQVzz/h, for the isotope's tabulated quadrupole moment Q (Stone, IAEA, INDC(NDS)-0833, 2021). A site's number counts its element's sites in the structure's order.", "Spin–orbit coupling is left out, which can move the gradients at and beside Tl. In our tests it moved some heavy elements' by next to nothing, and Bi's in Bi₂Se₃ by over half.", "The remaining notes are on the crystal's structure and ground state.", "The gap in r²SCAN is typically 20 to 30% too narrow, by our tests.", "With spin–orbit coupling a gap in r²SCAN is usually too narrow, so it needn't be nearer the real one than the gap without."], "caution": "Some of these results are doubtful; see the notes after them.", "values": {"sites": {"Tl": {"Vzz_1e21_V_per_m2": -20.6, "asymmetry": 0.6}, "Ac1": {"Vzz_1e21_V_per_m2": 7.58, "asymmetry": 0.64}, "Ac2": {"Vzz_1e21_V_per_m2": -27.2, "asymmetry": 0.91}, "O1": {"Vzz_1e21_V_per_m2": 10.3, "asymmetry": 0.11, "Vzz_axis": "towards a neighbouring Tl", "isotope": "17O", "quadrupole_coupling_size_MHz": 6.38, "highest_NQR_line_MHz": 1.91}, "O2": {"Vzz_1e21_V_per_m2": 12.9, "asymmetry": 0.01, "Vzz_axis": "towards a neighbouring Tl", "isotope": "17O", "quadrupole_coupling_size_MHz": 7.99, "highest_NQR_line_MHz": 2.4}, "O3": {"Vzz_1e21_V_per_m2": -0.85, "asymmetry": 0.61, "Vzz_axis": "at 37° to its shortest bond (to Ac)", "isotope": "17O", "quadrupole_coupling_size_MHz": 0.529, "highest_NQR_line_MHz": 0.149}, "O4": {"Vzz_1e21_V_per_m2": 8.14, "asymmetry": 0.06, "Vzz_axis": "towards a neighbouring Tl", "isotope": "17O", "quadrupole_coupling_size_MHz": 5.04, "highest_NQR_line_MHz": 1.51}}}, "structure": {"cell": {"a": 9.831, "b": 12.345, "c": 6.052}, "sites": [["Tl", "4a", 0, 0.1811, 0], ["Ac", "4a", 0, 0.3964, 0.4351], ["Ac", "8b", 0.1972, 0.1079, 0.4777], ["O", "4a", 0, 0.0295, 0.1796], ["O", "4a", 0, 0.2186, 0.6606], ["O", "8b", 0.159, 0.4872, 0.7087], ["O", "8b", 0.1588, 0.2629, 0.1959]], "relaxed_in": "r²SCAN", "starting_structure": "a calculated one from the Alexandria database"}, "ground_state": {"method": "r²SCAN", "program": "dft", "energy_above_hull_meV_per_atom": 0, "magnetic_order": "none"}, "notes_on_the_results": {"notes": ["By Löwdin's projections, O1's p orbital along the axis of Vzz holds 1.47 electrons, and the two across it 1.71 each on average; O2's p orbital along the axis of Vzz holds 1.43 electrons, and the two across it 1.72 each on average; O4's p orbital along the axis of Vzz holds 1.51 electrons, and the two across it 1.69 each on average. These counts move charge from anions to cations, so they compare only between sites with like neighbours, and to about 0.03 electron. In our tests such counts followed large changes of a gradient, but not always those of about 10%.", "We haven't compared a gradient at Tl, Ac1 and Ac2 with measurement, so the known error doesn't cover it.", "Where the asymmetry is near 1, Vzz's sign and axis say little."]}, "run_times": {"this_property": ["r²SCAN single point with electric field gradients (20 atoms, 96 k-points): 74 s on 4 vCPUs (Intel Xeon).", "r²SCAN single point (20 atoms, 96 k-points): 1.8 min on 4 vCPUs (Intel Xeon).", "Together these used 12 vCPU-minutes."]}}